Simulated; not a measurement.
{"formula": "Ba2CaMnFe2F14", "space_group": "C2/c", "property": "relaxed structure and formation energy", "method": {"name": "r²SCAN+U (U = 1.7 eV on Mn and 2.5 eV on Fe)", "program": "dft", "known_error": "On oxides and halides with a U in our tests, it missed measured formation enthalpies by 0.03 eV per atom and volumes by 1% on average. Its competing phases and elements may have used any of our builds. Put on one zero, their energies agreed within 0.13 meV per atom in nine of ten, but about one magnetic run in fifty ended in another state."}, "notes": ["The hull is built from a list of measured and predicted phases of these elements, in the same method. Most of those were relaxed by a learned potential and then loosely by DFT, which in a few left the potential's cell as it was.", "The energies of the metals with a U, and of O₂, F₂ and Cl₂, each have a shift that is fitted to measured formation enthalpies.", "In our tests on fluorides of Cr and Co, the method favoured the metal's higher valence by about 0.2 eV per metal atom, which bears on the energy above the hull.", "A label such as F1 counts that element's sites, in the structure's order.", "The formation energy is relative to bcc Ba, fcc Ca, Mn's fitted energy, Fe's fitted energy and F₂'s fitted energy.", "Our list of phases has no other structure of this formula, so none was compared.", "The relaxed crystal is itself among the listed phases, one from the Materials Project.", "In our tests on five chlorides and bromides, the gap in r²SCAN with a U was up to 1.5 eV too narrow. We have tested no fluoride, whose gap may be several eV too narrow.", "r²SCAN+U can choose the wrong magnetic order, or give one to a crystal that really has none."], "caution": "Some of these results are doubtful; see the notes after them.", "values": {"formation_energy_eV_per_atom": -3.44, "energy_above_hull_meV_per_atom": 0, "band_gap_eV": 1.64, "gap_is_direct": false, "least_direct_gap_eV": 1.65, "density_g_per_cm3": 4.48, "volume_Å3_per_atom": 13.85, "magnetic_order": "ferrimagnetic", "kind_of_order_is_decided_in_this_method": false, "net_moment_μB_per_formula_unit": 5.0, "dimensions_of_bonding": 3, "is_polar": false, "nearest_neighbours_Å": {"Fe–F": 1.91, "Mn–F": 2.04, "Ca–F": 2.23, "Ba–F": 2.67}, "neighbours": {"Ba": "12 F at 2.67 to 3.34 Å [distorted BaF₁₂ anticuboctahedron; 2 more F at 3.94 to 4.01 Å]", "Ca": "8 F at 2.23 to 2.56 Å", "Mn": "6 F (2 at 2.04, 2 at 2.11 and 2 at 2.20 Å) [MnF₆ octahedron, angles 83 to 97°]", "Fe": "6 F at 1.91 to 1.99 Å [FeF₆ octahedron, angles 85 to 99°]", "F1": "1 Fe at 1.92 Å, 1 Ca at 2.34 Å and 1 Ba at 2.67 Å", "F2": "1 Mn at 2.04 Å, 1 Ca at 2.23 Å and 1 Ba at 2.68 Å", "F3": "1 Fe at 1.93 Å, 1 Mn at 2.11 Å (Fe–F–Mn 130°) and 1 Ba at 2.79 Å", "F4 and F6": "1 Fe at 1.92 to 1.98 Å, 1 Ca at 2.36 to 2.56 Å and 2 Ba at 2.77 to 3.10 Å", "F5": "1 Fe at 1.99 Å, 1 Mn at 2.20 Å (Fe–F–Mn 124°) and 2 Ba at 2.85 and 3.00 Å", "F7": "1 Fe at 1.91 Å and 3 Ba (1 at 2.80, 1 at 2.89 and 1 at 3.34 Å)"}, "shortest_distances_of_other_pairs_Å": {"Ca–Fe": 3.45, "Ba–Fe": 3.58, "Mn–Fe": 3.66, "Ca–Mn": 3.76}, "lowest_mixture_of_other_formulas": [{"formula": "Ba8Ca5Mn3Fe8F56", "space_group": "P-1", "share_of_atoms": 0.8, "formation_energy_eV_per_atom": -3.485, "structure_is_from": "the Materials Project"}, {"formula": "BaMnFeF7", "space_group": "P2_1/c", "share_of_atoms": 0.2, "formation_energy_eV_per_atom": -3.245, "structure_is_from": "the Materials Project"}], "energy_above_that_mixture_meV_per_atom": -3}, "structure": {"cell": {"a": 13.727, "b": 5.388, "c": 14.984, "beta": 91.39}, "sites": [["Ba", "8f", 0.1921, 0.4522, 0.1221], ["Ca", "4e", 0, 0.9428, 0.25], ["Mn", "4a", 0, 0, 0], ["Fe", "8f", 0.1192, 0.4947, 0.3761], ["F", "8f", 0.0106, 0.4029, 0.6565], ["F", "8f", 0.0557, 0.0957, 0.1226], ["F", "8f", 0.085, 0.3223, 0.4839], ["F", "8f", 0.126, 0.2161, 0.2966], ["F", "8f", 0.1279, 0.2014, 0.9517], ["F", "8f", 0.161, 0.2869, 0.7778], ["F", "8f", 0.2528, 0.4436, 0.4108]], "relaxed_in": "r²SCAN+U (U = 1.7 eV on Mn and 2.5 eV on Fe)", "before_relaxation": {"source": "a calculated one from the Materials Project", "space_group": "C2/c", "cell": {"a": 13.964, "b": 5.482, "c": 15.276, "beta": 92.03}, "sites": [["Ba", "8f", 0.1917, 0.4521, 0.1194], ["Ca", "4e", 0, 0.9387, 0.25], ["Mn", "4a", 0, 0, 0], ["Fe", "8f", 0.1185, 0.4922, 0.3771], ["F", "8f", 0.0106, 0.4148, 0.6588], ["F", "8f", 0.061, 0.0807, 0.1244], ["F", "8f", 0.0818, 0.3261, 0.4846], ["F", "8f", 0.1254, 0.2057, 0.3032], ["F", "8f", 0.1255, 0.203, 0.9509], ["F", "8f", 0.1629, 0.299, 0.7796], ["F", "8f", 0.2494, 0.4441, 0.4183]]}}, "notes_on_the_results": {"notes": ["DFT reaches this structure both by itself and after a learned potential has taken the relaxation's first steps. No distortion of lower symmetry was looked for, except any that an order of spins or orbitals brings, so the crystal may be unstable against one.", "Through its 12 F, Ba shares faces with 1 Ba and 2 Fe, edges with 3 Ba, 3 Ca, 1 Mn and 2 Fe, and corners with 2 Ba, 2 Mn and 1 Fe. Through its 8 F, Ca shares edges with 6 Ba and 2 Fe, and corners with 2 Mn and 2 Fe. Through its 6 F, Mn shares edges with 2 Ba, and corners with 4 Ba, 2 Ca and 4 Fe. Through its 6 F, Fe shares faces with 2 Ba, edges with 2 Ba and 1 Ca, and corners with 1 Ba, 1 Ca and 2 Mn.", "The magnetic order is undecided, since the lowest states are too close to rank with confidence.", "Occupations of the d shells' natural orbitals, out of 1 for each spin, with U = 2.5 eV on Fe and 1.7 eV on Mn: Mn, majority 1.00 × 3, 0.99, 0.98 and minority 0.08, 0.06, 0.03 × 2, 0.02; Fe, majority 1.00, 0.99 × 4 and minority 0.21, 0.20, 0.09, 0.08 × 2.", "The band gap is indirect, from the zone-boundary point k = (0.5, 0.5, 0) to Γ. Both edges of the gap belong to the minority spin. The least direct gap within one spin lies at the zone-boundary point k = (0.5, 0.5, 0). Here k is in the reciprocal axes of the conventional cell."]}, "run_times": {"relaxation_and_ground_state": ["The learned potential PET-OMat, first guess at the structure, which DFT may not use (40 atoms): 10 s on 4 vCPUs (AMD EPYC).", "r²SCAN+U single point, 26 runs (spin-polarised): from 12 s (40 atoms, 24 k-points, light settings) to 82 s (80 atoms, 40 k-points) on 16 vCPUs (AMD EPYC), summing to 11 min.", "r²SCAN+U relaxation, 4 runs (spin-polarised): from 22 s (40 atoms, 12 k-points, 6 steps) to 54 s (80 atoms, 12 k-points, 5 steps) on 16 vCPUs (AMD EPYC), summing to 2.4 min.", "r²SCAN+U single point with band energies, 2 runs (40 atoms, 80 k-points, spin-polarised): 50 s (bands at 12 k-points) and 80 s (bands at 36 k-points) on 16 vCPUs (AMD EPYC).", "Together these used 4.1 vCPU-hours."]}}